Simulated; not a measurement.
{"formula": "K4Nb6O17", "space_group": "Pnma", "property": "the band gap in LAK, TASK, mTASK or HLE17, semilocal stand-ins for a hybrid", "method": {"name": "a meta-GGA made for gaps, starting from the crystal as relaxed in r²SCAN", "program": "VASP 6.6.1", "settings": {"functional": "LAK"}, "run_in": "LAK", "in_general": "Each meta-GGA is self-consistent on the ground state's structure and magnetic order, without spin–orbit coupling. Against measured gaps, our mean signed errors for s–p semiconductors and for insulators over 4.5 eV were: TASK +0.1 and −0.5 eV, mTASK +0.4 and +0.5, LAK −0.2 and −2.4, HLE17 −0.3 and −1.7, and r²SCAN −0.6 and −2.5. All were low for oxides with empty d shells, and TASK averaged −0.7 in oxides and fluorides. VASP gives the levels, and our own scripts find the band edges. Any check in GPAW calls Libxc through a wrapper of our own for LAK and HLE17, and makes some of its PAW files afresh."}, "structure": {"cell": {"a": 33.088, "b": 7.829, "c": 6.496}, "sites": [["K", "4c", 0.0192, 0.25, 0.2214], ["K", "4c", 0.084, 0.25, 0.6629], ["K", "4c", 0.2174, 0.25, 0.3479], ["K", "4c", 0.281, 0.25, 0.8466], ["Nb", "4c", 0.4051, 0.25, 0.3574], ["Nb", "4c", 0.4514, 0.25, 0.8143], ["Nb", "8d", 0.1259, 0.0069, 0.2341], ["Nb", "8d", 0.1748, 0.0025, 0.7907], ["O", "4c", 0.0036, 0.25, 0.6286], ["O", "4c", 0.1199, 0.25, 0.211], ["O", "4c", 0.1694, 0.25, 0.7727], ["O", "4c", 0.3424, 0.25, 0.2813], ["O", "4c", 0.3805, 0.25, 0.6946], ["O", "4c", 0.4296, 0.25, 0.1056], ["O", "4c", 0.4545, 0.25, 0.5107], ["O", "8d", 0.068, 0.5118, 0.3057], ["O", "8d", 0.1087, 0.5125, 0.9091], ["O", "8d", 0.1488, 0.0033, 0.4937], ["O", "8d", 0.1793, 0.5018, 0.0889], ["O", "8d", 0.2255, 0.5238, 0.707]], "relaxed_in": "r²SCAN", "starting_structure": "a measured one from the Crystallography Open Database"}, "values": {"band_gap_in_LAK_in_eV": 3.42, "excess_of_the_least_direct_gap_over_the_band_gap_in_LAK_in_eV": 0}, "notes_on_the_results": {"notes": ["Band gap in LAK, by VASP, on the structure that r²SCAN gave: 3.42 eV, direct, at Γ.", "Band gap in r²SCAN itself, by our DFT code in the ground state: 3.31 eV, direct, at Γ."]}, "run_times": {"this_calculation": ["VASP, LAK ground state and band-edge search (108 atoms, 12 k-points): 2.0 h on 60 vCPUs (Intel Xeon)."]}}